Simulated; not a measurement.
{"formula": "TiNb2Ir5", "space_group": "Pbam", "property": "relaxed structure and formation energy", "method": {"name": "r²SCAN", "program": "dft", "known_error": "On alloys and other crystals with few anions or none in our tests, it missed measured formation enthalpies by 0.05 eV per atom and volumes by 1.5% on average. Its competing phases and elements may have used any of our builds. Put on one zero, their energies agreed within 0.13 meV per atom in nine of ten, but about one magnetic run in fifty ended in another state."}, "notes": ["A learned potential took the relaxation's first steps, and DFT finished it. No distortion of lower symmetry was looked for, except any that an order of spins or orbitals brings, so the crystal may be unstable against one.", "The values with spin–orbit coupling rest on a further run, with no atom moved. All the others leave it out.", "The hull is built from a list of measured and predicted phases of these elements, in the same method. Most of those were relaxed by a learned potential and then loosely by DFT, which in a few left the potential's cell as it was.", "In our tests the cohesive energies of 22 transition metals missed by 0.4 eV per atom on average, and a compound carries its elements' errors in proportion.", "The states at the Fermi level are averaged over about 0.1 eV.", "A label such as Ir1 counts that element's sites, in the structure's order.", "The formation energy is relative to ω-Ti (lower in r²SCAN than its usual form), bcc Nb and fcc Ir.", "Our list of phases has no other structure of this formula, so none was compared."], "values": {"formation_energy_eV_per_atom": -0.68, "energy_above_hull_meV_per_atom": 59, "cohesive_energy_eV_per_atom": 7.33, "band_gap_eV": 0.0, "states_at_fermi_level_per_eV_per_atom": 0.54, "unenhanced_sommerfeld_coefficient_mJ_per_K2_per_mol_of_atoms": 1.28, "density_g_per_cm3": 16.31, "volume_Å3_per_atom": 15.21, "magnetic_order": "none", "formation_energy_with_spin_orbit_eV_per_atom": -0.674, "band_gap_with_spin_orbit_eV": 0.0, "states_at_fermi_level_with_spin_orbit_per_eV_per_atom": 0.53, "dimensions_of_bonding": 3, "is_polar": false, "nearest_neighbours_Å": {"Nb–Ir": 2.68, "Ti–Ir": 2.68}, "neighbours": {"Ti": "8 Ir (4 at 2.68, 2 at 2.74 and 2 at 2.78 Å) and 4 Nb at 2.97 Å [cuboctahedron]", "Nb": "10 Ir at 2.68 to 2.89 Å and 2 Ti at 2.97 Å [cuboctahedron]", "Ir1": "4 Nb at 2.75 Å, 2 Ti at 2.78 Å and 6 Ir (2 at 2.79 and 4 at 2.81 Å) [cuboctahedron]", "Ir2": "4 Nb (2 at 2.70 and 2 at 2.76 Å), 1 Ti at 2.74 Å and 7 Ir (2 at 2.78, 1 at 2.79 and 4 at 2.83 Å) [cuboctahedron]", "Ir3": "4 Nb at 2.68 to 2.89 Å, 2 Ti at 2.68 Å and 6 Ir (2 at 2.81 and 4 at 2.83 Å) [cuboctahedron]"}, "shortest_distances_of_other_pairs_Å": {"Nb–Nb": 3.74, "Ti–Ti": 3.96}, "lowest_mixture_of_other_formulas": [{"formula": "NbIr3", "space_group": "P6_3/mmc", "share_of_atoms": 0.5, "formation_energy_eV_per_atom": -0.687, "structure_is_by_analogy": true}, {"formula": "Ti5NbIr6", "space_group": "Immm", "share_of_atoms": 0.3, "formation_energy_eV_per_atom": -0.925, "structure_is_from": "Alexandria"}, {"formula": "NbIr", "space_group": "Cmcm", "share_of_atoms": 0.2, "formation_energy_eV_per_atom": -0.59}], "energy_above_that_mixture_meV_per_atom": 59}, "structure": {"cell": {"a": 5.558, "b": 11.042, "c": 3.964}, "sites": [["Ti", "2a", 0, 0, 0], ["Nb", "4h", 0.2077, 0.3634, 0.5], ["Ir", "2c", 0, 0.5, 0], ["Ir", "4g", 0.0272, 0.7523, 0], ["Ir", "4h", 0.2268, 0.1177, 0.5]], "relaxed_in": "r²SCAN", "before_relaxation": {"source": "a calculated one from the Alexandria database", "space_group": "Pbam", "cell": {"a": 5.586, "b": 11.127, "c": 3.986}, "sites": [["Ti", "2a", 0, 0, 0], ["Nb", "4h", 0.2118, 0.3645, 0.5], ["Ir", "2c", 0, 0.5, 0], ["Ir", "4g", 0.0245, 0.7517, 0], ["Ir", "4h", 0.2272, 0.1183, 0.5]]}}, "notes_on_the_results": {"notes": ["The NbIr₃ in the mixture lies 9 meV per atom below a measured form, which is in space group Pm-3m (COD 1538111).", "No lower state came from starting with parallel or opposed spins."]}, "run_times": {"relaxation_and_ground_state": ["The learned potential PET-MAD, first guess at the structure, which DFT may not use (16 atoms): 13 s on 4 vCPUs (Intel Xeon).", "r²SCAN single point, 5 runs (16 atoms): from 19 s (140 k-points, light settings) to 29 s (32 k-points, spin-polarised) on 4 vCPUs (Intel Xeon), summing to 1.9 min.", "r²SCAN single point, 9 runs: from 13 s (16 atoms, 140 k-points, spin-polarised, light settings) to 1.7 min (32 atoms, 96 k-points, spin-polarised, light settings) on 16 vCPUs (Intel Xeon), summing to 5.7 min.", "r²SCAN relaxation (16 atoms, 180 k-points, 7 steps): 36 s on 16 vCPUs (Intel Xeon).", "r²SCAN single point with band energies (16 atoms, 180 k-points, bands at 179 k-points): 28 s on 16 vCPUs (Intel Xeon).", "r²SCAN single point with density of states (16 atoms, 108 k-points, 864-point k-mesh for the density of states): 21 s on 16 vCPUs (Intel Xeon).", "r²SCAN+SOC single point with density of states (16 atoms, 108 k-points, 864-point k-mesh for the density of states): 2.5 min on 16 vCPUs (Intel Xeon).", "Together these used 2.7 vCPU-hours."]}}